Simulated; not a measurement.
{"material": "amorphous SiO₂/largely crystalline HfO₂ with an oxide layer of 50% Mg and 50% Y", "family": "dipole layers between amorphous silica and largely crystalline hafnia", "design": {"dopant": "Mg", "codopant": "Y", "share": 50}, "added_cations_1e14_per_cm2": {"Mg": 3.63, "Y": 3.63}, "method": "Learned potentials made this structure. NEP89 quenched the two films, and PET-MAD relaxed them, and then, with every mass set to 25 u, melted the middle of the stack at 5000 K, held it at 3200 K for 4.5 ps, cooled it to 1400 K in 9 ps and then to 100 K, and relaxed it. r²SCAN at 500 eV (PAW, Γ point, dipole correction) then relaxed it for up to 12 steps, towards 0.12 eV/Å. Atoms tagged 0 stayed where the potentials put them, and those tagged 2 moved as one body. The undoped stacks' and crystalline oxides' values were calculated beforehand in the DFT code, with the same PAW files. A threshold shift is the vacuum step of a blank, which is the same stack with a layer of HfO₂, less this stack's.", "check_against_measurements": "This method missed its check: for six elements, differences between mean shifts were 0.32 V off, where 0.25 was allowed and predicting no change gives 0.44. That supports a large change's direction, and not its size. The other quantities are unchecked. Measured with Y alone, in other stacks: −0.14 V for 0.1 nm of its oxide, and −0.22 V for 0.7 nm (Zheng et al., IEEE Transactions on Electron Devices, 2022).", "limits": "There is no silicon channel, gate metal or fixed charge, and the layer was put at the interface by hand. The potentials have no explicit long-range electrostatics. PET-MAD's energies favour large dipoles more than r²SCAN's do, so it probably exaggerates differences between layers. The slab's free faces can set its gap. The melt's height is fixed by an assumed volume for each oxide, which the added thickness mostly repeats.", "note": "This is one small glass. Its step scatters from glass to glass by 0.6 to 1.2 V, depending on the layer, so only the mean of many is a prediction. A state's shares are as the DFT code divides it among the atoms, and another division would give other shares.", "zero_of_the_shifts": "The blank only adds HfO₂ to HfO₂, which should shift nothing, yet its vacuum step lies 0.26 ± 0.05 V from that of the stack with no layer, for an unknown cause. So the zero of these shifts is unsure by about that much, and those from the blank were mostly more negative than the measured ones.", "threshold_shift_of_all_cells_V": {"mean": -0.422, "standard_error": 0.072, "cells": 128, "mean_from_the_stack_with_no_layer": -0.158}, "r2SCAN": {"vacuum_step_hafnia_less_silica_eV": -2.061, "slab_gap_eV": 4.383, "highest_filled_state_shares": {"O": 0.94, "Si": 0.03, "Hf": 0.01, "Mg": 0.01, "Y": 0.0}, "lowest_empty_state_shares": {"O": 0.39, "Si": 0.0, "Hf": 0.61, "Mg": 0.0, "Y": 0.0}, "threshold_shift_V": 1.313, "largest_force_left_eV_per_angstrom": 0.295, "dopants": {"Mg": {"effective_coordination_number": 4.24, "oxygen_bond_angstrom": 2.036, "share_of_its_oxygens_on_Si": 0.4, "share_of_its_oxygens_on_Hf": 0.73}, "Y": {"effective_coordination_number": 5.08, "oxygen_bond_angstrom": 2.265, "share_of_its_oxygens_on_Si": 0.28, "share_of_its_oxygens_on_Hf": 0.72}}, "Si_O_Si_bridges": 44, "oxygens_on_one_Si": 8, "O_O_bonds": 0}, "structure_from_the_learned_potentials": {"cell_angstrom": [10.5, 10.5, 28.0], "elements": "O Si Si O Si Si O O O O O O O O Si Si O Si O O Si O Si O O O O O O O O O Si Si Si Si O Si O O O O O O O O O Si Si Si O O Si O Si Si Si O O Si O Si O O O O O O O O Si O O O O Hf O Hf Hf O O Hf O O Hf O O O O O O O O O Hf O O O O Hf Hf O Hf Hf Hf O O Hf O Hf O O Hf Hf Hf O Hf O Hf Hf O Hf O O O O O O O O O O O O Hf O O Hf O O Hf Hf O O O Mg Y O O O O O Mg Y Y O O O Mg Y O Mg", "tags": "001111010100100111101010100001111000001110011111100001000101111000001001212112212111211222221112121212211222212222211212111111122121111222211212111111111111111111", "positions_angstrom": [[3.792, 8.636, 7.542], [7.759, 6.128, 5.809], [9.356, 1.194, 9.318], [5.151, 9.407, 12.276], [10.479, 8.735, 8.779], [1.929, 9.256, 10.954], [2.529, 9.743, 5.613], [4.444, 5.103, 9.772], [0.84, 8.974, 7.416], [9.563, 7.424, 8.722], [9.82, 1.981, 7.945], [0.315, 0.647, 5.925], [0.998, 8.403, 9.977], [5.934, 2.507, 5.519], [5.158, 8.145, 8.284], [5.244, 0.493, 12.087], [9.635, 4.09, 11.698], [3.2, 1.045, 8.986], [3.766, 1.238, 12.467], [5.305, 6.587, 7.901], [0.282, 9.574, 13.656], [7.894, 6.068, 7.42], [5.472, 4.119, 10.577], [7.062, 10.428, 5.473], [6.776, 4.661, 11.498], [6.581, 5.103, 5.361], [7.075, 1.338, 7.671], [5.059, 8.904, 5.236], [7.426, 7.683, 5.4], [5.09, 8.28, 9.892], [2.988, 8.208, 11.574], [5.578, 0.835, 10.566], [8.43, 5.143, 11.317], [0.003, 4.905, 5.948], [1.467, 10.311, 6.698], [2.9, 5.617, 5.742], [6.392, 8.9, 7.541], [5.436, 4.038, 5.826], [1.645, 2.925, 12.159], [5.089, 6.803, 12.222], [7.856, 1.334, 9.888], [0.161, 3.307, 5.795], [8.515, 2.015, 5.622], [8.623, 6.425, 12.209], [0.937, 9.794, 12.155], [10.314, 1.76, 10.57], [2.973, 2.335, 10.006], [0.012, 2.734, 11.842], [6.251, 1.535, 9.128], [7.073, 1.446, 6.053], [10.377, 5.223, 7.547], [4.625, 1.343, 8.25], [3.629, 8.592, 5.906], [8.617, 5.164, 9.712], [6.535, 8.962, 5.902], [9.963, 1.967, 6.325], [4.356, 5.309, 8.166], [0.966, 0.158, 14.611], [9.2, 5.596, 5.227], [3.151, 2.527, 11.598], [2.785, 10.345, 10.078], [4.606, 8.108, 11.457], [9.69, 10.111, 9.108], [1.372, 5.433, 5.274], [4.016, 4.548, 5.155], [2.956, 5.472, 7.368], [5.168, 4.098, 7.442], [2.117, 0.875, 7.772], [9.792, 2.209, 13.249], [3.246, 7.139, 5.335], [9.157, 5.873, 8.4], [6.111, 3.108, 9.566], [4.415, 7.446, 22.845], [4.586, 9.854, 15.227], [0.918, 10.26, 22.8], [6.456, 10.185, 18.647], [9.008, 4.292, 16.805], [0.917, 3.64, 21.31], [4.418, 8.892, 21.323], [9.728, 1.86, 17.518], [6.169, 5.055, 20.828], [2.448, 5.484, 18.707], [7.58, 6.312, 18.108], [5.83, 6.561, 15.446], [4.416, 3.639, 21.312], [9.796, 9.555, 17.022], [0.176, 5.105, 14.397], [6.169, 10.305, 20.838], [0.916, 5.005, 22.785], [7.914, 10.259, 22.799], [7.919, 5.006, 22.785], [2.667, 5.054, 20.829], [7.806, 3.898, 19.187], [6.824, 9.734, 16.62], [2.53, 10.198, 18.706], [7.914, 2.202, 22.841], [0.738, 6.32, 18.231], [7.914, 7.446, 22.843], [4.496, 9.447, 18.963], [6.166, 6.301, 22.415], [2.035, 4.869, 15.25], [4.415, 2.2, 22.843], [0.917, 8.893, 21.325], [1.089, 2.571, 17.704], [7.84, 2.62, 17.593], [2.667, 2.525, 21.028], [9.667, 7.779, 21.033], [7.917, 8.892, 21.324], [9.665, 10.305, 20.843], [6.02, 5.316, 18.809], [6.166, 7.778, 21.032], [2.666, 10.306, 20.841], [9.666, 6.3, 22.415], [9.665, 1.058, 22.424], [2.666, 6.301, 22.415], [0.944, 9.037, 19.172], [7.597, 5.85, 16.097], [0.917, 2.202, 22.84], [9.695, 0.017, 18.726], [6.166, 1.054, 22.422], [2.921, 1.477, 17.472], [9.49, 3.525, 14.89], [0.954, 3.027, 15.688], [4.318, 6.422, 18.38], [0.985, 3.92, 19.153], [5.901, 1.499, 17.521], [7.901, 1.093, 18.945], [9.666, 2.526, 21.029], [4.421, 10.258, 22.797], [2.717, 4.146, 17.165], [4.418, 5.005, 22.785], [2.492, 9.306, 16.882], [7.8, 4.64, 14.456], [1.004, 1.037, 19.018], [6.026, 0.766, 15.401], [9.667, 5.054, 20.827], [6.165, 2.526, 21.029], [7.915, 3.641, 21.31], [2.667, 7.78, 21.033], [4.468, 3.796, 19.162], [4.465, 2.945, 17.259], [2.666, 1.056, 22.423], [7.985, 9.088, 19.218], [0.917, 7.446, 22.844], [4.544, 2.137, 15.392], [8.315, 0.972, 13.366], [0.697, 7.948, 16.644], [7.864, 1.9, 15.444], [3.588, 4.636, 14.234], [9.127, 9.775, 13.805], [6.342, 0.919, 13.286], [2.507, 6.63, 16.113], [8.495, 9.139, 15.672], [5.538, 5.266, 13.521], [4.312, 7.896, 16.417], [8.894, 7.222, 15.58], [6.152, 4.155, 17.082], [4.445, 3.595, 11.784], [9.464, 5.289, 18.78], [2.833, 0.603, 15.283], [0.564, 8.084, 14.25], [9.718, 6.729, 13.743]]}, "structure_after_r2SCAN": {"cell_angstrom": [10.5, 10.5, 28.0], "elements": "O Si Si O Si Si O O O O O O O O Si Si O Si O O Si O Si O O O O O O O O O Si Si Si Si O Si O O O O O O O O O Si Si Si O O Si O Si Si Si O O Si O Si O O O O O O O O Si O O O O Hf O Hf Hf O O Hf O O Hf O O O O O O O O O Hf O O O O Hf Hf O Hf Hf Hf O O Hf O Hf O O Hf Hf Hf O Hf O Hf Hf O Hf O O O O O O O O O O O O Hf O O Hf O O Hf Hf O O O Mg Y O O O O O Mg Y Y O O O Mg Y O Mg", "tags": "001111010100100111101010100001111000001110011111100001000101111000001001212112212111211222221112121212211222212222211212111111122121111222211212111111111111111111", "positions_angstrom": [[3.792, 8.636, 7.542], [7.759, 6.128, 5.809], [9.499, 1.188, 9.331], [5.27, 9.39, 12.223], [10.545, 8.685, 8.797], [2.054, 9.213, 10.83], [2.529, 9.743, 5.613], [4.487, 5.05, 9.758], [0.84, 8.974, 7.416], [9.566, 7.417, 8.762], [9.82, 1.981, 7.945], [0.315, 0.647, 5.925], [1.156, 8.278, 9.891], [5.934, 2.507, 5.519], [5.158, 8.145, 8.284], [5.321, 0.46, 11.94], [9.79, 4.219, 11.64], [3.205, 1.027, 8.955], [3.838, 1.19, 12.349], [5.305, 6.587, 7.901], [0.378, 9.787, 13.357], [7.894, 6.068, 7.42], [5.57, 4.103, 10.532], [7.062, 10.428, 5.473], [6.863, 4.651, 11.439], [6.581, 5.103, 5.361], [7.075, 1.338, 7.671], [5.059, 8.904, 5.236], [7.426, 7.683, 5.4], [5.122, 8.29, 9.872], [3.074, 8.224, 11.59], [5.653, 0.693, 10.397], [8.498, 5.187, 11.24], [0.003, 4.905, 5.948], [1.467, 10.311, 6.698], [2.9, 5.617, 5.742], [6.392, 8.9, 7.541], [5.436, 4.038, 5.826], [1.752, 2.984, 12.125], [5.198, 6.768, 12.114], [8.056, 1.269, 10.073], [0.161, 3.307, 5.795], [8.515, 2.015, 5.622], [8.694, 6.573, 11.943], [1.044, 9.946, 11.862], [10.523, 1.863, 10.453], [2.984, 2.302, 9.972], [0.13, 2.826, 11.74], [6.157, 1.516, 9.033], [7.073, 1.446, 6.053], [10.377, 5.223, 7.547], [4.625, 1.343, 8.25], [3.629, 8.592, 5.906], [8.625, 5.053, 9.637], [6.535, 8.962, 5.902], [9.963, 1.967, 6.325], [4.356, 5.309, 8.166], [1.073, 0.397, 14.268], [9.2, 5.596, 5.227], [3.226, 2.535, 11.543], [2.939, 10.262, 9.958], [4.69, 8.091, 11.431], [9.842, 10.096, 9.198], [1.372, 5.433, 5.274], [4.016, 4.548, 5.155], [2.956, 5.472, 7.368], [5.168, 4.098, 7.442], [2.117, 0.875, 7.772], [9.75, 2.202, 12.977], [3.246, 7.139, 5.335], [9.157, 5.873, 8.4], [6.21, 3.05, 9.553], [4.552, 7.622, 22.4], [4.771, 10.075, 14.933], [1.054, 10.436, 22.356], [6.591, 10.365, 18.211], [9.097, 4.508, 16.447], [1.054, 3.816, 20.866], [4.554, 9.068, 20.878], [9.838, 2.087, 17.18], [6.306, 5.231, 20.384], [2.535, 5.684, 18.224], [7.68, 6.528, 17.738], [5.91, 6.714, 15.187], [4.553, 3.815, 20.868], [9.928, 9.816, 16.579], [0.189, 5.307, 14.101], [6.306, 10.481, 20.394], [1.053, 5.182, 22.341], [8.051, 10.435, 22.355], [8.056, 5.183, 22.341], [2.804, 5.23, 20.385], [7.92, 4.13, 18.8], [7.046, 9.988, 16.21], [2.665, 10.376, 18.255], [8.051, 2.378, 22.396], [0.77, 6.474, 17.864], [8.051, 7.622, 22.399], [4.628, 9.591, 18.49], [6.302, 6.478, 21.971], [2.015, 5.065, 14.936], [4.551, 2.376, 22.399], [1.054, 9.07, 20.881], [1.222, 2.732, 17.301], [7.936, 2.826, 17.249], [2.804, 2.701, 20.583], [9.804, 7.955, 20.589], [8.053, 9.069, 20.88], [9.802, 10.482, 20.399], [6.112, 5.518, 18.39], [6.302, 7.955, 20.588], [2.803, 10.482, 20.396], [9.803, 6.476, 21.971], [9.802, 1.234, 21.98], [2.803, 6.477, 21.971], [1.087, 9.192, 18.709], [7.74, 6.069, 15.744], [1.053, 2.378, 22.395], [9.803, 0.235, 18.294], [6.303, 1.23, 21.978], [3.061, 1.634, 17.04], [9.491, 3.632, 14.543], [0.992, 3.22, 15.312], [4.432, 6.625, 18.019], [1.149, 4.085, 18.735], [5.984, 1.677, 17.18], [8.012, 1.275, 18.57], [9.802, 2.703, 20.585], [4.557, 10.434, 22.352], [2.812, 4.269, 16.764], [4.554, 5.181, 22.341], [2.601, 9.491, 16.441], [7.856, 4.819, 14.123], [1.14, 1.194, 18.596], [6.237, 0.997, 15.022], [9.804, 5.23, 20.383], [6.301, 2.702, 20.584], [8.052, 3.817, 20.866], [2.804, 7.956, 20.588], [4.601, 3.976, 18.739], [4.588, 3.118, 16.848], [2.803, 1.232, 21.978], [8.13, 9.274, 18.78], [1.053, 7.622, 22.4], [4.742, 2.372, 14.962], [8.408, 0.87, 12.118], [0.777, 8.15, 16.353], [7.92, 2.244, 15.232], [3.547, 4.794, 13.914], [9.225, 9.95, 13.315], [6.525, 1.007, 12.927], [2.591, 6.746, 15.965], [8.649, 9.393, 15.203], [5.592, 5.242, 13.441], [4.415, 8.092, 16.117], [8.988, 7.461, 15.217], [6.255, 4.346, 16.678], [4.562, 3.52, 11.718], [9.537, 5.489, 18.362], [3.005, 0.777, 14.852], [0.676, 8.311, 13.982], [9.835, 6.949, 13.426]]}, "run_times": ["melt and quench of 2 cells with the learned potential PET-MAD, 64 runs (162 atoms): 3,751 to 5,517 s each on 4 vCPUs (AMD EPYC).", "r²SCAN relaxation, 128 runs (162 atoms): 134 to 1,151 s each on 16 vCPUs (AMD EPYC, Intel Xeon).", "HSE06 single point, 4 runs (162 atoms): 426 to 586 s each on 16 vCPUs (AMD EPYC)."]}